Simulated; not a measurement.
{"formula": "RbAsF6", "space_group": "R-3m", "property": "relaxed structure and formation energy", "method": {"name": "r²SCAN", "program": "dft", "known_error": "On oxides and halides in our tests, it missed measured formation enthalpies by 0.07 eV per atom and volumes by 1% on average. Its competing phases and elements may have used any of our builds. Put on one zero, their energies agreed within 0.13 meV per atom in nine of ten, but about one magnetic run in fifty ended in another state."}, "notes": ["A learned potential took the relaxation's first steps, and DFT finished it. No distortion of lower symmetry was looked for, except any that an order of spins or orbitals brings, so the crystal may be unstable against one.", "The hull is built from a list of measured and predicted phases of these elements, in the same method. Most of those were relaxed by a learned potential and then loosely by DFT, which in a few left the potential's cell as it was.", "The formation energy is relative to bcc Rb, black As (not its usual form) and F₂ molecules.", "The gap of a halide in r²SCAN is typically 25 to 35% too narrow, by our tests."], "structure": {"cell": {"a": 5.432, "c": 14.852}, "sites": [["Rb", "3a", 0, 0, 0], ["As", "3b", 0, 0, 0.5], ["F", "18h", 0.1509, 0.8491, 0.4322]], "relaxed_in": "r²SCAN", "before_relaxation": {"source": "a calculated one from the Alexandria database", "space_group": "R-3m", "cell": {"a": 5.545, "c": 15.196}, "sites": [["Rb", "3a", 0, 0, 0], ["As", "3b", 0, 0, 0.5], ["F", "18h", 0.1507, 0.8493, 0.4324]]}}, "values": {"formation_energy_eV_per_atom": -2.641, "energy_above_hull_meV_per_atom": 14, "cohesive_energy_eV_per_atom": 3.75, "band_gap_eV": 6.59, "gap_is_direct": false, "least_direct_gap_eV": 6.69, "density_g_per_cm3": 3.6, "volume_Å3_per_atom": 15.81, "magnetic_order": "none", "dimensions_of_bonding": 3, "is_polar": false, "nearest_neighbours_Å": {"As–F": 1.74, "Rb–F": 3.09}, "neighbours": {"Rb": "12 F at 3.09 Å", "As": "6 F at 1.74 Å [AsF₆ octahedron]", "F": "1 As at 1.74 Å and 2 Rb at 3.09 Å"}, "lowest_mixture_of_other_formulas": [{"formula": "Rb2(AsF6)F2", "space_group": "C2/m", "share_of_atoms": 0.458, "formation_energy_eV_per_atom": -2.442, "structure_is_from": "Alexandria"}, {"formula": "AsF5", "space_group": "P6_3/mmc", "share_of_atoms": 0.375, "formation_energy_eV_per_atom": -2.216, "structure_is_from": "the Materials Project"}, {"formula": "Rb2AsF5", "space_group": "Cmcm", "share_of_atoms": 0.167, "formation_energy_eV_per_atom": -2.688, "structure_is_by_analogy": true}], "energy_above_that_mixture_meV_per_atom": -242}, "notes_on_the_results": {"notes": ["The crystal lies 14 meV per atom above another structure of this formula, one from the Materials Project in space group R-3. That structure has a formation energy of −2.654 eV per atom and 15.1 Å³ per atom, and is listed with 8 atoms in its primitive cell. On its own mesh of k-points, that structure's gap is 6.7 eV in r²SCAN. The Materials Project or the COD lists a sample in that space group.", "No moments survive from a start with parallel spins.", "The band gap is indirect, from the zone-boundary point k = (0, 0, 1.5) to Γ. The least direct gap lies at Γ. Here k is in the reciprocal axes of the conventional cell."]}, "run_times": {"relaxation_and_ground_state": ["The learned potential PET-MAD, first guess at the structure, which DFT may not use (8 atoms): 9 s on 4 vCPUs (AMD EPYC).", "r²SCAN single point, 2 runs (8 atoms): 8 s (108 k-points, spin-polarised) and 9 s (7×7×7 k-mesh) on 4 vCPUs (Intel Xeon).", "r²SCAN relaxation (8 atoms, 108 k-points, 5 steps): 8 s on 4 vCPUs (Intel Xeon).", "r²SCAN single point with band energies, 2 runs (8 atoms, 108 k-points): 6 s (bands at 25 k-points) and 9 s (bands at 61 k-points) on 4 vCPUs (Intel Xeon).", "Together these used 3.3 vCPU-minutes."]}}